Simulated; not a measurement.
{"formula": "CaHfSb", "space_group": "P4/nmm", "property": "electric field gradients and quadrupole couplings", "method": {"name": "r²SCAN+rVV10", "program": "dft", "known_error": "In our tests on 74 crystals, 83 quadrupole couplings of various elements lay typically 10% from the measured ones, and within 25% four times in five, though small ones can be far off."}, "notes": ["The gradients are for atoms at rest. Vzz is the tensor's principal value of largest size. A coupling is the size of eQVzz/h, for the isotope's tabulated quadrupole moment Q (Stone, IAEA, INDC(NDS)-0833, 2021).", "Spin–orbit coupling is left out, which can move the gradients at and beside Hf and Sb. In our tests it moved some heavy elements' by next to nothing, and Bi's in Bi₂Se₃ by over half."], "caution": "Some of these results are doubtful; see the notes after them.", "values": {"sites": {"Ca": {"Vzz_1e21_V_per_m2": -1.72, "asymmetry": 0.0, "isotope": "43Ca", "quadrupole_coupling_size_MHz": 1.7, "highest_NQR_line_MHz": 0.364}, "Hf": {"Vzz_1e21_V_per_m2": 11.5, "asymmetry": 0.0, "isotope": "177Hf", "quadrupole_coupling_size_MHz": 933, "highest_NQR_line_MHz": 200}, "Sb": {"Vzz_1e21_V_per_m2": 2.16, "asymmetry": 0.0, "Vzz_axis": "along c (towards a neighbouring Ca)", "isotope": "121Sb", "quadrupole_coupling_size_MHz": 28.4, "highest_NQR_line_MHz": 8.51}}}, "structure": {"origin_choice": 2, "cell": {"a": 4.326, "c": 8.288}, "sites": [["Ca", "2c", 0.25, 0.25, 0.3437], ["Hf", "2a", 0.75, 0.25, 0], ["Sb", "2c", 0.25, 0.25, 0.7424]], "relaxed_in": "r²SCAN+rVV10", "starting_structure": "a calculated one from the Alexandria database"}, "ground_state": {"method": "r²SCAN+rVV10", "program": "dft", "energy_above_hull_meV_per_atom": 75, "magnetic_order": "none"}, "notes_on_the_results": {"notes": ["By Löwdin's projections, Sb's p orbital along the axis of Vzz holds 1.35 electrons, and the two across it 1.33 each on average. These counts move charge from anions to cations, so they compare only between sites with like neighbours, and to about 0.03 electron. In our tests an imbalance of under 0.2 electron followed the gradient poorly.", "At Ca and Hf, a coarser mesh of k-points may change the gradient by up to a quarter, or by 0.04 × 10²¹ V/m² where it is small."]}, "run_times": {"this_property": ["r²SCAN+rVV10 single point with electric field gradients (6 atoms, 2,560 k-points): 14 s on 16 vCPUs (AMD EPYC).", "r²SCAN+rVV10 single point with electric field gradients (6 atoms, 1,210 k-points): 18 s on 4 vCPUs (AMD EPYC).", "r²SCAN+rVV10 single point (6 atoms, 576 k-points): 21 s on 4 vCPUs (AMD EPYC).", "Together these used 6.3 vCPU-minutes."]}}